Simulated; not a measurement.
{"formula": "CdCl2", "space_group": "R-3m", "property": "the optical frequencies, with the atoms that move in each", "method": {"name": "lattice dynamics at Γ, starting from the crystal as relaxed in r²SCAN+rVV10", "program": "our DFT code", "run_in": "r²SCAN+rVV10", "as_run": ["Our DFT code calculated the vibrations at Γ from displacements in r²SCAN+rVV10, for the relaxed crystal."], "in_general": "The harmonic frequencies at the zone centre of the primitive cell are calculated in the ground state's own method and magnetic order, for a metal or an insulator. They leave out the longitudinal shift, anharmonicity and the rest of the zone, so they can't show that a crystal is stable. Against 15 or more crystals' measurements, r²SCAN's and HSE06's highest frequency was typically 2 or 3% off, more if soft. Our DFT code gives the force constants, or VASP the forces on displaced atoms, from which our own scripts take them. The scripts impose the crystal's symmetry and the acoustic sum rule, and find the modes."}, "notes": ["Our DFT code calculated the vibrations at Γ from displacements in r²SCAN+rVV10, for the relaxed crystal."], "structure": {"cell": {"a": 3.833, "c": 17.451}, "sites": [["Cd", "3a", 0, 0, 0], ["Cl", "6c", 0, 0, 0.2511]], "relaxed_in": "r²SCAN+rVV10", "starting_structure": "a measured one from the Crystallography Open Database"}, "values": {"lowest_optical_vibration_at_Γ_in_cm⁻¹": 136, "highest_vibration_at_Γ_without_the_longitudinal_shift_in_cm⁻¹": 233}, "notes_on_the_results": {"notes": ["Optical vibrations at Γ in cm⁻¹, each with the element that has the largest share of its kinetic energy: 136 (×2, 100% Cl), 158 (×2, 61% Cl), 208 (61% Cl), 233 (100% Cl). In a polar crystal these are the transverse frequencies.", "Each element's frequency in cm⁻¹, if one of its atoms moved in every primitive cell, all in step, with the other atoms held, as a root mean square over sites and directions: Cd 110 and Cl 157. That leaves out the forces between an atom and its own copies, the nearest 3.8 Å away, so an atom that moved alone could be far faster. The root mean square of all the frequencies at Γ, with the three acoustic ones as zero, is 143 cm⁻¹."]}, "run_times": {"this_calculation": ["Our DFT code, r²SCAN+rVV10 finite-difference Γ-point phonons with their ground state (3 atoms, 196 k-points): 39 s on 4 vCPUs (AMD EPYC)."]}}